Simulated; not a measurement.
{"formula": "CuNbTe2", "space_group": "P2_1/m", "property": "surface energy and work function", "of": {"face": "(1 0 -2)", "termination": "Te (out of CuTe), with Cu (out of CuTe) at 0.57 Å and Nb at 1.40 Å beneath it as cut"}, "method": {"name": "r²SCAN on a slab", "program": "dft", "known_error": "In our r²SCAN tests, work functions were 0.2 eV too low on average and up to 0.7 (37 faces of 16 crystals), and five elements' mean surface energies within 21% of measurement; compounds' are untested."}, "notes": ["The surface stress is rough: in our test on one face of a metal, it went from 0.8 to 1.9 N/m with the mesh and the thickness.", "The cut isn't flat, but goes round some atoms.", "The cut breaks 3.9 Cu–Cu (2.51 Å), 3.9 Cu–Te (2.67 Å) and 3.9 Nb–Te (3.07 Å) bonds per nm², for the two new faces together.", "The slab is bare and stoichiometric. A learned potential (PET-OMat) chose its cut and starting positions, from which r²SCAN relaxed it. A reconstruction may have been missed, and no other thickness was tried.", "The values leave out spin–orbit coupling."], "structure": {"cell": {"a": 6.784, "b": 3.851, "c": 7.32, "beta": 108.41}, "sites": [["Cu", "2e", 0.1032, 0.25, 0.092], ["Nb", "2e", 0.3262, 0.25, 0.5059], ["Te", "2e", 0.506, 0.25, 0.2134], ["Te", "2e", 0.9941, 0.25, 0.7088]], "relaxed_in": "r²SCAN", "starting_structure": "a calculated one from the Materials Project", "slab": {"atoms": 24, "thickness_A": 10.7, "surface_cell": {"a": 3.85, "b": 13.23, "gamma": 90.0}}}, "values": {"surface_energy_J_per_m2": 0.41, "work_function_eV": 4.4, "tensile_surface_stress_averaged_over_directions_N_per_m": 0.5, "outer_atoms_move_out_from_slab_middle_A": {"Te": 0.04}}, "ground_state": {"method": "r²SCAN", "program": "dft", "energy_above_hull_meV_per_atom": 24, "magnetic_order": "none"}, "run_times": {"this_property": ["The learned potential PET-OMat, first guess at the structure, which DFT may not use (8 atoms): 7 s on 4 vCPUs (Intel Xeon).", "The learned potential PET-OMat, screening and relaxations of candidate slabs, 3 runs (at most 112 atoms): from 29 s (1 face) to 2.3 min (14 faces) on 16 vCPUs (AMD EPYC), summing to 3.9 min.", "r²SCAN relaxation in a fixed cell, 3 runs (cell with vacuum, 5 steps): from 22 s (16 atoms, 60 k-points) to 49 s (24 atoms, 50 k-points) on 16 vCPUs (AMD EPYC), summing to 1.9 min.", "r²SCAN single point, 6 runs: from 21 s (8 atoms, 1,200 k-points) to 63 s (24 atoms, 105 k-points, cell with vacuum) on 16 vCPUs, summing to 3.5 min.", "Together these used 2.5 vCPU-hours.", "These runs were for 3 cuts of its faces together."]}}